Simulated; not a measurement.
{"formula": "LaPdAl", "space_group": "Pbcm", "property": "orbital make-up of the electronic states", "method": {"name": "r²SCAN, with Löwdin's projections of the states", "program": "our DFT code", "known_error": "In our tests on 61 crystals, our DFT code and VASP agreed within 0.05 eV on a centre and 1 point on a share nine times in ten, but another choice of orbitals often changes a share by 10 to 60% of itself, and typically moves a centre by 0.1 eV, or by 0.3 for an early metal's d and 0.7 for a metal's p."}, "notes": ["Our DFT code projects the states on free atoms' orbitals, made orthogonal by Löwdin's method, and our own script averages over energy, so counts and shares are approximate.", "A shell's centre is the mean energy of the middle 80% of its filled states, over all its element's atoms, and its marks are the means around their 10% and 90% points. Its count includes its share of the bonds, so a formally empty shell has one too.", "Energies are from the Fermi level, and states are counted down to −12 eV, or −17 for La 5d and Al 3p. A shell may have gaps between its marks, so its centre is a mean and needn't be a level. Weight in a distant band can pull a mark far out, and the centre too.", "Densities of states are of both spins, and are converged to about 5%, except beside narrow peaks and in dips. Those at the Fermi level are averaged over about 0.1 eV, so beside a steep edge they take in its tail.", "The rest of the states lies in shells that aren't named, such as most elements' outer s, or in no orbital, as between the atoms. Most metals' empty p shells aren't projected on, so their neighbours' counts and shares take in part of that weight.", "The d shell of La is wide enough to take in part of the neighbours' states, so its weight in the filled states and at the Fermi level can be too high.", "The f shell of La is empty in the free atom, so its count is mixed in from other states, and its weight in the filled states and at the Fermi level depends much on the projection."], "caution": "The crystal's structure or ground state is in some doubt; see the notes after the results.", "values": {"filled_shells": {"La 5d": {"electrons_per_atom": 2.2, "centre_eV": -2.04, "lower_mark_eV": -5.1, "upper_mark_eV": -0.2}, "La 4f": {"electrons_per_atom": 0.2, "centre_eV": -1.82, "lower_mark_eV": -4.2, "upper_mark_eV": -0.2}, "Pd 4d": {"electrons_per_atom": 9.2, "centre_eV": -3.58, "lower_mark_eV": -4.6, "upper_mark_eV": -2.5}, "Al 3p": {"electrons_per_atom": 2.1, "centre_eV": -2.6, "lower_mark_eV": -5.7, "upper_mark_eV": -0.4}}, "states_at_the_fermi_level_per_eV_per_atom": 0.74, "mean_states_per_eV_per_atom_in_ranges_from_the_fermi_level": {"−1.5 to 0 eV": 0.54, "−0.3 to 0 eV": 0.67, "0 to 0.3 eV": 0.73, "0 to 1.5 eV": 0.73}, "shares_at_the_fermi_level_percent": {"La 5d": 50, "Al 3p": 22, "Pd 4d": 10, "La 4f": 5, "the rest": 13}, "states_at_the_fermi_level_per_eV_per_atom_of_its_element": {"La 5d": 1.12, "La 4f": 0.11, "Pd 4d": 0.22, "Al 3p": 0.49}}, "structure": {"cell": {"a": 5.847, "b": 8.08, "c": 5.569}, "sites": [["La", "4d", 0.1447, 0.1017, 0.25], ["Pd", "4d", 0.3748, 0.4622, 0.25], ["Al", "4c", 0.6339, 0.25, 0]], "relaxed_in": "r²SCAN", "starting_structure": "a calculated one from the Alexandria database"}, "ground_state": {"method": "r²SCAN", "program": "our DFT code", "energy_above_hull_meV_per_atom": 38, "magnetic_order": "none"}, "notes_on_the_results": {"notes": ["Within 1.5 eV of the Fermi level the density of states, per eV and atom and averaged over about 0.1 eV, is highest (0.90) at +1.10 eV. Within 1.5 eV of the Fermi level it is lowest (0.32) at −1.20 eV.", "The remaining notes are on the crystal's structure and ground state.", "The crystal lies 38 meV per atom above another structure of this formula, one built by analogy with a form of SmPdAl, in space group Pnma."]}, "run_times": {"this_property": ["Our DFT code, r²SCAN single point with density of states (12 atoms, 210 k-points, 1,056-point k-mesh for the density of states): 57 s on 16 vCPUs (Intel Xeon)."]}}